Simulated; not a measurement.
{"formula": "La4GaBiN", "space_group": "Cmcm", "property": "relaxed structure and formation energy", "method": {"name": "r²SCAN+rVV10", "program": "dft"}, "notes": ["A learned potential took the relaxation's first steps, and DFT finished it. No distortion of lower symmetry was looked for, except any that an order of spins or orbitals brings, so the crystal may be unstable against one.", "The values with spin–orbit coupling rest on a further run, with no atom moved. All the others leave it out.", "The hull is built from a list of measured and predicted phases of these elements, in the same method. Most of those were relaxed by a learned potential and then loosely by DFT, which in a few left the potential's cell as it was.", "Without spin–orbit coupling, which lowers free atoms of Tl, Pb, Bi and Po, the cohesive energy is too high.", "The states at the Fermi level are averaged over about 0.1 eV.", "A label such as La1 counts that element's sites, in the structure's order.", "Our list of phases has no other structure of this formula, so none was compared."], "structure": {"cell": {"a": 6.889, "b": 17.359, "c": 6.882}, "sites": [["La", "4c", 0, 0.0598, 0.25], ["La", "4c", 0, 0.4142, 0.25], ["La", "8d", 0.25, 0.25, 0], ["Ga", "4c", 0, 0.8835, 0.25], ["Bi", "4c", 0, 0.6081, 0.25], ["N", "4c", 0, 0.2787, 0.25]], "relaxed_in": "r²SCAN+rVV10", "before_relaxation": {"source": "a calculated one from the Alexandria database", "space_group": "Cmcm", "cell": {"a": 6.919, "b": 17.486, "c": 6.912}, "sites": [["La", "4c", 0, 0.0605, 0.25], ["La", "4c", 0, 0.4138, 0.25], ["La", "8d", 0.25, 0.25, 0], ["Ga", "4c", 0, 0.8831, 0.25], ["Bi", "4c", 0, 0.6079, 0.25], ["N", "4c", 0, 0.28, 0.25]]}}, "values": {"formation_energy_eV_per_atom": -1.016, "energy_above_hull_meV_per_atom": 70, "cohesive_energy_eV_per_atom": 4.91, "band_gap_eV": 0.0, "states_at_fermi_level_per_eV_per_atom": 0.7, "unenhanced_sommerfeld_coefficient_mJ_per_K2_per_mol_of_atoms": 1.65, "density_g_per_cm3": 6.85, "volume_Å3_per_atom": 29.39, "magnetic_order": "none", "formation_energy_with_spin_orbit_eV_per_atom": -1.009, "band_gap_with_spin_orbit_eV": 0.0, "states_at_fermi_level_with_spin_orbit_per_eV_per_atom": 0.69, "dimensions_of_bonding": 3, "is_polar": false, "nearest_neighbours_Å": {"La–N": 2.35, "La–Ga": 3.06, "La–Bi": 3.37}, "neighbours": {"La1": "3 Ga (1 at 3.06 and 2 at 3.58 Å), 2 Bi at 3.55 Å and 6 La (2 at 4.02 and 4 at 4.10 Å)", "La2": "1 N at 2.35 Å, 3 Bi (1 at 3.37 and 2 at 3.46 Å), 2 Ga at 3.49 Å and 4 La at 3.75 Å", "La3": "2 N at 2.48 Å (180° apart), 2 Ga at 3.36 Å, 6 La (4 at 3.44 and 2 at 3.75 Å) and 2 Bi at 3.46 Å", "Ga": "9 La at 3.06 to 3.58 Å", "Bi": "9 La (1 at 3.37, 6 at 3.46 and 2 at 3.55 Å)", "N": "5 La (1 at 2.35 and 4 at 2.48 Å) [NLa₅ square pyramid]"}, "lowest_mixture_of_other_formulas": [{"formula": "La2BiN", "space_group": "P4/nmm", "share_of_atoms": 0.381, "formation_energy_eV_per_atom": -1.521, "structure_is_from": "the Materials Project"}, {"formula": "La3Ga2", "space_group": "C2/c", "share_of_atoms": 0.238, "formation_energy_eV_per_atom": -0.59, "structure_is_by_analogy": true}, {"formula": "La3GaN", "space_group": "Imma", "share_of_atoms": 0.238, "formation_energy_eV_per_atom": -0.98, "structure_is_by_analogy": true}, {"formula": "La2Bi", "space_group": "I4/mmm", "share_of_atoms": 0.143, "formation_energy_eV_per_atom": -0.93, "structure_is_from": "the Materials Project"}], "energy_above_that_mixture_meV_per_atom": 70}, "notes_on_the_results": {"notes": ["The formation energy is relative to double hcp La, α-Ga, rhombohedral Bi and N₂ molecules.", "No lower state came from starting with parallel or opposed spins."], "on_the_method": {"known_error": "On compounds with a large volume per atom in our tests, it missed measured formation enthalpies by 0.06 eV per atom and volumes by 1.7% on average. Its competing phases and elements may have used any of our builds. Put on one zero, their energies agreed within 0.13 meV per atom in nine of ten, but about one magnetic run in fifty ended in another state."}}, "run_times": {"relaxation_and_ground_state": ["The learned potential PET-MAD, first guess at the structure, which DFT may not use (14 atoms): 12 s on 4 vCPUs (AMD EPYC).", "r²SCAN+rVV10 single point, 5 runs (14 atoms): from 18 s (90 k-points, light settings) to 36 s (24 k-points, spin-polarised) on 4 vCPUs (AMD EPYC), summing to 2.0 min.", "r²SCAN+rVV10 single point, 14 runs: from 13 s (14 atoms, 200 k-points) to 28 s (28 atoms, 50 k-points, spin-polarised, light settings) on 16 vCPUs (AMD EPYC), summing to 4.6 min.", "r²SCAN+rVV10 relaxation (14 atoms, 120 k-points, 6 steps): 17 s on 16 vCPUs (AMD EPYC).", "r²SCAN+rVV10 single point with band energies (14 atoms, 120 k-points, bands at 110 k-points): 31 s on 16 vCPUs (AMD EPYC).", "r²SCAN+rVV10 single point with density of states (14 atoms, 75 k-points, 600-point k-mesh for the density of states): 24 s on 16 vCPUs (AMD EPYC).", "r²SCAN+rVV10+SOC single point with density of states (14 atoms, 75 k-points, 600-point k-mesh for the density of states): 93 s on 16 vCPUs (AMD EPYC).", "Together these used 2.1 vCPU-hours."]}}